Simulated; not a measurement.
{"formula": "NaSi3BO8", "space_group": "P-1", "property": "relaxed structure and ground state", "method": {"name": "r²SCAN0", "program": "dft", "in_general": "The crystal is relaxed with density functional theory in a plane-wave PAW code, using r²SCAN0, a hybrid of r²SCAN with a quarter of exact exchange, with spin. DFT starts from a learned potential's guess (PET-MAD or PET-OMat) where that lies near the starting structure, and from the starting structure too where the guess goes far. A few collinear magnetic orders are tried wherever a moment survives, and the relaxation keeps the starting symmetry unless such an order lowers it. All this is at 0 K, for perfectly ordered crystals, without zero-point energy, spin–orbit coupling, a Hubbard U or long-range dispersion forces. Here r²SCAN relaxes each crystal first and searches its magnetic orders. r²SCAN0 then relaxes it again on a coarser k-mesh, and its energy is corrected to the usual mesh by the change that r²SCAN shows between the two. In HSE06, where we tested it, that leaves an error of about 2 meV per atom in an insulator, and up to 20 in a metal. Where both functionals give a crystal no moments and a gap of over 0.15 eV, and r²SCAN shows that the coarser mesh displaces its structure, that is corrected in the same way."}, "values": {"volume_Å3_per_atom": 11.16, "density_g_per_cm3": 2.82, "formation_energy_eV_per_atom": -2.93, "band_gap_eV": 8.4, "least_direct_gap_eV": 8.51, "magnetic_order": "none"}, "structure": {"cell": {"a": 6.784, "b": 7.165, "c": 7.405, "alpha": 115.38, "beta": 100.62, "gamma": 107.09}, "sites": [["Na", "2i", 0.1325, 0.2619, 0.2482], ["Si", "2i", 0.2097, 0.8161, 0.1963], ["Si", "2i", 0.3189, 0.803, 0.6011], ["Si", "2i", 0.3541, 0.5471, 0.8192], ["B", "2i", 0.2214, 0.1732, 0.8526], ["O", "2i", 0.0035, 0.1435, 0.8722], ["O", "2i", 0.2037, 0.7101, 0.35], ["O", "2i", 0.2121, 0.9433, 0.7493], ["O", "2i", 0.2358, 0.6509, 0.9826], ["O", "2i", 0.2725, 0.2808, 0.7313], ["O", "2i", 0.275, 0.5721, 0.611], ["O", "2i", 0.3828, 0.3104, 0.0733], ["O", "2i", 0.4186, 0.061, 0.3249]], "relaxed_in": "r²SCAN0", "starting_structure": "a measured one from the Crystallography Open Database", "before_relaxation": {"space_group": "P-1", "cell": {"a": 6.808, "b": 7.206, "c": 7.439, "alpha": 115.3, "beta": 100.71, "gamma": 106.94}, "sites": [["Na", "2i", 0.133, 0.2657, 0.2507], ["Si", "2i", 0.2097, 0.8155, 0.1962], ["Si", "2i", 0.3203, 0.8046, 0.601], ["Si", "2i", 0.3544, 0.5492, 0.8202], ["B", "2i", 0.2215, 0.1737, 0.8505], ["O", "2i", 0.0037, 0.144, 0.8714], ["O", "2i", 0.206, 0.7088, 0.3492], ["O", "2i", 0.2116, 0.9438, 0.746], ["O", "2i", 0.2336, 0.651, 0.9812], ["O", "2i", 0.2733, 0.2833, 0.7303], ["O", "2i", 0.2757, 0.5744, 0.6118], ["O", "2i", 0.3829, 0.309, 0.0718], ["O", "2i", 0.4171, 0.0601, 0.3241]]}}, "measured": ["Measured at an unlisted temperature: a = 6.808 Å, b = 7.206 Å, c = 7.439 Å, α = 115.30°, β = 100.71° and γ = 106.94° (Fleet, American Mineralogist 77, 76, 1992; COD 9001401). The relaxed volume is 1.5% smaller. In the measured cell, the relaxed fractional coordinates put every atom within 0.03 Å of its measured place."], "notes_on_the_results": {"notes": ["Relaxed NaSi₃BO₈: space group P-1, 26 atoms in the primitive cell, 11.16 Å³ per atom, 2.82 g/cm³", "Neighbours: Na has 7 O (5 at 2.35 to 2.45 and 2 at 2.83 to 2.85 Å) [1 more O at 3.13 Å]. Si1, Si2 and Si3 have 4 O at 1.59 to 1.64 Å [SiO₄ tetrahedron, angles 104 to 114°]. B has 4 O (1 at 1.44, 1 at 1.46 and 2 at 1.47 Å). O1 has 1 B at 1.47 Å, 1 Si at 1.59 Å (B–O–Si 143°) and 2 Na at 2.42 and 2.45 Å. O2 and O8 have 2 Si at 1.61 to 1.62 Å (136 to 147° apart) and 1 Na at 2.83 to 2.85 Å. O3 and O7 have 1 B at 1.46 to 1.47 Å, 1 Si at 1.59 to 1.60 Å (B–O–Si 135 to 140°) and 1 Na at 2.35 to 2.38 Å. O4 has 2 Si at 1.60 and 1.61 Å (159° apart). O5 has 1 B at 1.44 Å and 1 Si at 1.60 Å (B–O–Si 125°). O6 has 2 Si at 1.63 and 1.64 Å (129° apart) and 1 Na at 2.40 Å. The shortest Na–B distance is 2.94 Å, Si–Si 2.95 Å, Na–Si 3.26 Å and Na–Na 3.55 Å.", "Formation energy: −2.930 eV per atom, from bcc Na (space group Im-3m), Si (space group Fd-3m), α-rhombohedral B (space group R-3m) and O₂ molecules.", "Magnetism: no moments.", "r²SCAN had relaxed the crystal to 11.31 Å³ per atom.", "Band gap (r²SCAN0): 8.40 eV, indirect, from the zone-boundary point k = (0.5, −0.5, 0) to Γ. The least direct gap is 8.51 eV, at Γ. On this structure r²SCAN's gap is 6.09 eV, and its least direct gap is 6.20 eV. Here k is in the reciprocal axes of the conventional cell."]}, "run_times": {"this_calculation": ["The learned potential PET-MAD, first guess at the structure, which DFT may not use (26 atoms): 19 s on 4 vCPUs (Intel Xeon).", "r²SCAN single point, 3 runs (26 atoms): from 11 s (36 k-points, spin-polarised) to 26 s (150 k-points) on 16 vCPUs (Intel Xeon), summing to 51 s.", "r²SCAN single point (26 atoms, 18 k-points): 5 s on 4 vCPUs (AMD EPYC).", "r²SCAN relaxation (26 atoms, 36 k-points, 4 steps): 8 s on 16 vCPUs (Intel Xeon).", "r²SCAN0 relaxation (26 atoms, 18 k-points, 5 steps): 65 s on 16 vCPUs (Intel Xeon).", "r²SCAN single point with band energies, 2 runs (26 atoms, 36 k-points): 14 s (bands at 29 k-points) and 15 s (bands at 154 k-points) on 16 vCPUs.", "r²SCAN0 single point with band energies (26 atoms, 3×3×3 k-mesh, bands at 1 k-point): 22 s on 16 vCPUs (Intel Xeon).", "Together these used 48 vCPU-minutes."]}}